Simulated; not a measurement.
{"formula": "RbK2NaBr4", "space_group": "Cmcm", "property": "orbital make-up of the electronic states", "method": {"name": "r²SCAN+rVV10, with Löwdin's projections of the states", "program": "our DFT code", "known_error": "In our tests on 61 crystals, our DFT code and VASP agreed within 0.05 eV on a centre and 1 point on a share nine times in ten, but another choice of orbitals often changes a share by 10 to 60% of itself, and typically moves a centre by 0.1 eV, or by 0.3 for an early metal's d and 0.7 for a metal's p."}, "notes": ["Our DFT code projects the states on free atoms' orbitals, made orthogonal by Löwdin's method, and our own script averages over energy, so counts and shares are approximate.", "A shell's centre is the mean energy of the middle 80% of its filled states, over all its element's atoms, and its marks are the means around their 10% and 90% points. Its count includes its share of the bonds, so a formally empty shell has one too.", "Energies are from the valence-band top, and states are counted down to −17 eV. A shell may have gaps between its marks, so its centre is a mean and needn't be a level. Weight in a distant band can pull a mark far out, and the centre too.", "The shares of the highest filled and the lowest empty state are means over any states that are degenerate with them. Those within 0.3 eV can differ, since a flatter band nearby can outweigh that state.", "These states are calculated without spin–orbit coupling, which would split Br 4p and Rb 4p.", "The remaining notes are on the crystal's structure and ground state.", "The gap of a halide in r²SCAN+rVV10 is typically 25 to 35% too narrow, by our tests."], "caution": "Some of these results are doubtful; see the notes after them.", "structure": {"cell": {"a": 4.681, "b": 15.513, "c": 15.697}, "sites": [["Rb", "4c", 0, 0.1257, 0.25], ["K", "8f", 0, 0.37, 0.0492], ["Na", "4c", 0, 0.8615, 0.25], ["Br", "4a", 0, 0, 0], ["Br", "4c", 0, 0.458, 0.25], ["Br", "8f", 0, 0.2617, 0.6231]], "relaxed_in": "r²SCAN+rVV10", "starting_structure": "a calculated one from the Alexandria database"}, "values": {"filled_shells": {"Rb 4p": {"electrons_per_atom": 6.0, "centre_eV": -9.19, "lower_mark_eV": -9.2, "upper_mark_eV": -9.1}, "K 3p": {"electrons_per_atom": 6.0, "centre_eV": -11.55, "lower_mark_eV": -11.7, "upper_mark_eV": -11.4}, "Br 4p": {"electrons_per_atom": 5.8, "centre_eV": -0.72, "lower_mark_eV": -1.4, "upper_mark_eV": -0.1}}, "shares_within_0.3_eV_of_the_valence_band_top_percent": {"Br 4p": 98, "the rest": 2}, "shares_within_0.3_eV_of_the_conduction_band_bottom_percent": {"Br 4p": 3, "the rest": 97}, "shares_of_the_highest_filled_state_percent": {"Br 4p": 99, "the rest": 1}, "shares_of_the_lowest_empty_state_percent": {"Br 4p": 1, "the rest": 99}}, "ground_state": {"method": "r²SCAN+rVV10", "program": "our DFT code", "energy_above_hull_meV_per_atom": 56, "magnetic_order": "none"}, "notes_on_the_results": {"notes": ["The highest energy at which Rb 4p holds most of the states is −9.11 eV, and the next band begins 7.35 eV above that. The highest energy at which K 3p holds most of the states is −11.31 eV, and the next band begins 2.05 eV above that.", "The rest of the states lies in shells that aren't named, such as most elements' outer s, or in no orbital, as between the atoms. At the conduction-band bottom it is so large that the named shells are a poor description. Most metals' empty p shells aren't projected on, so their neighbours' counts and shares take in part of that weight."]}, "run_times": {"this_property": ["Our DFT code, r²SCAN+rVV10 single point with density of states (16 atoms, 108 k-points, 676-point k-mesh for the density of states): 76 s on 16 vCPUs (Intel Xeon)."]}}